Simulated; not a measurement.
{"formula": "SrF2", "space_group": "Fm-3m", "property": "lattice thermal conductivity", "of": {"temperature_K": 600}, "method": {"name": "the phonons' Boltzmann equation with three-phonon, four-phonon and isotope scattering, and wave-like tunnelling between branches, on forces from r²SCAN", "program": "The DFT code, phono3py 4.13 and FourPhonon 1.3, with our own scripts for the force constants", "known_error": "In our tests near 300 K, some in PBEsol, crystals that were too anharmonic for this method or had imaginary modes came out at 0.3 to 4 times the measured value."}, "notes": ["Wavevectors q are in the reciprocal axes of the conventional cell.", "The remaining notes are on the crystal's structure and ground state.", "The gap of a halide in r²SCAN is typically 25 to 35% too narrow, by our tests."], "caution": "Some of these results are doubtful; see the notes after them.", "structure": {"cell": {"a": 5.791}, "sites": [["Sr", "4a", 0, 0, 0], ["F", "8c", 0.25, 0.25, 0.25]], "relaxed_in": "r²SCAN", "starting_structure": "a measured one from the Crystallography Open Database"}, "values": {"conductivity_W_per_m_K": null}, "measured": ["The measured thermal conductivity of the lattice is 9.3 W/(m K), at 300 K, on a crystal (quoted by Karimov et al., 2019).", "Defects scatter too, so a real sample's value tends to lie below a perfect crystal's."], "ground_state": {"method": "r²SCAN", "program": "dft", "energy_above_hull_meV_per_atom": 0, "magnetic_order": "none"}, "notes_on_the_results": {"notes": ["The conductivity isn't settled, since in displacements as large as thermal motion's at 600 K the cubic forces are 30.3% of the harmonic ones, and we trust force constants of the lattice at rest only up to 30%. Its phonons' widths are on average 5.4% of their frequencies. The fitted force constants give no imaginary phonon.", "The solution itself came to 4.59 W/(m K), as a mean over directions. That and the figures below may be far off, and count as no values. In our tests, crystals that were too anharmonic mostly came out at 0.4 to 0.9 times their measured conductivities, but CuI at 4 times. The force constants were fitted to the forces in 70 randomly displaced supercells, with Born charges found by perturbation theory with r²SCAN.", "The heat capacity is 2.50 MJ/(m³ K). In displacements as large as classical thermal motion's, the cubic forces are 30% of the harmonic ones. The strongest bonds set that figure, which says little of a loosely held atom. Over all the modes, most of which carry little heat, the phonons' widths are on average 5.4% of their frequencies. Four-phonon collisions make 16% of the scattering of those that carry the heat.", "Half of the heat is carried by phonons below 76 cm⁻¹, and nine tenths below 225, in a spectrum that reaches 387. Half is carried by free paths of over 9.6 nm, in modes that hold 2.0% of the heat capacity. Half is carried by phonons that are faster than 2.8 km/s, and half by those that live longer than 3.3 ps. These medians follow whichever modes still carry the heat, so more scattering can raise them.", "By frequency, in steps of 25 cm⁻¹ from zero, the shares of the heat are 10, 24, 15, 12, 11, 6, 4, 2, 5 and 6%, with 5% above 250. By branch, counted from the lowest at each wavevector, the first 6 carry 22, 33, 29, 2, 4 and 6%, and the other 3 together 3%.", "These are the 8 modes with the largest shares of the heat on this mesh of 4,913 wavevectors, each with its number of equivalent wavevectors, its frequency, speed and lifetime, and their joint share: branch 3 at q = (2/17, 0, 0), ×6, 37 cm⁻¹, 5.3 km/s, 39 ps, 4.6%; branch 1 at q = (1/17, 1/17, 1/17), ×8, 17 cm⁻¹, 2.9 km/s, 85 ps, 4.2%; branch 2 at q = (1/17, 1/17, 1/17), ×8, 17 cm⁻¹, 2.9 km/s, 85 ps, 4.2%; branch 3 at q = (1/17, 1/17, 1/17), ×8, 31 cm⁻¹, 5.2 km/s, 24 ps, 3.8%; branch 2 at q = (2/17, 2/17, 0), ×12, 29 cm⁻¹, 2.9 km/s, 62 ps, 3.6%; branch 3 at q = (3/17, 1/17, 1/17), ×24, 59 cm⁻¹, 5.1 km/s, 9.3 ps, 3.1%; branch 3 at q = (2/17, 2/17, 0), ×12, 50 cm⁻¹, 5.1 km/s, 10 ps, 1.9%; branch 2 at q = (3/17, 3/17, 1/17), ×24, 43 cm⁻¹, 2.7 km/s, 20 ps, 1.6%. The modes nearest Γ also stand for the longer waves that the mesh misses, so their shares, and those of the lowest frequencies, depend on the mesh. The four-phonon rates are sampled at random, so the lifetime and share of a mode that is scattered mostly that way can be far off.", "It would be 23% higher without four-phonon scattering, the same with one isotope of each element, and 3% lower by relaxation times, which treat every collision as resisting the flow. Tunnelling between modes gives 6% of it, or 0.27 W/(m K), which is left out of the shares of the heat above. Our own correction for the longest sound waves, which phono3py's mesh samples poorly, gives 9% of the conductivity. In grains of 100 nm, whose walls scatter every phonon, it is 3.53 W/(m K), or 77% as much. Of the heat in those grains, tunnelling aside, half is carried below 99 cm⁻¹ and nine tenths below 235, and the lowest three branches carry 79%. Tunnelling isn't calculated again for the mean values without four-phonon scattering, with one isotope of each element and in grains, but is held at 0.27 W/(m K).", "By the fitted force constants, the lowest optical mode at Γ is 221 cm⁻¹, with 70% of its kinetic energy on F and 30% on Sr; and the lowest mode of the waves that double the cell, at L, is 94 cm⁻¹, moving the atoms mostly across the wavevector, with 86% of its kinetic energy on Sr and 14% on F.", "At 600 K its phonons are strongly damped. Heat then also shifts their frequencies, which is left out, and can change the value by a third or more.", "A separate calculation of its harmonic spectrum, by frozen waves, found no imaginary mode at its own wavevectors."]}, "run_times": {"this_property": ["Drawing of randomly displaced supercells: 1 s on 4 vCPUs (Intel Xeon).", "r²SCAN single point, 74 runs: from 5 s (18 atoms, 2×2×2 k-mesh) to 15 s (30 atoms, 12 k-points) on 4 vCPUs (AMD EPYC), summing to 11 min.", "r²SCAN DFPT permittivity and Born charges with their ground state (3 atoms, 6×6×6 k-mesh, further k-points of its own for the field's response): 7 s on 4 vCPUs (AMD EPYC).", "phono3py and FourPhonon, phonon Boltzmann transport with three-phonon scattering and randomly sampled four-phonon processes, after a fit of force constants to given forces (3 atoms, 4,913 three-phonon q-points): 81 s on 16 vCPUs (Intel Xeon).", "Together these used 65 vCPU-minutes."]}}